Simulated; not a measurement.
{"formula": "CuFe2Cl8", "space_group": "C2/m", "property": "Bader charges", "method": {"name": "r²SCAN+U+rVV10 (U = 3 eV on Cu and 2.5 eV on Fe), with Bader's analysis of the density", "program": "our DFT code", "known_error": "In our tests on over 100 crystals, our DFT code's and VASP's mean charges of an element differed by 0.01 e in the median, and by about 0.3 e at most, in perchlorates, where our DFT code's match a calculation with all the electrons."}, "notes": ["A Bader charge is not an oxidation state: in a salt it's usually smaller, and in an alloy it also counts how the atoms share the space.", "Our own script averages the atoms' charges, and gives any maximum of the density on a bond between two like atoms of a non-metal or metalloid to those atoms.", "The remaining notes are on the crystal's structure and ground state.", "In our tests on five chlorides and bromides, the gap in r²SCAN with a U was up to 1.5 eV too narrow.", "r²SCAN+U+rVV10 can choose the wrong magnetic order, or give one to a crystal that really has none.", "Where Cu is beyond divalent, the gap and the moments can be false: r²SCAN with a U gave both to LaCuO₃, whose films are paramagnetic metals (Wang et al., arXiv:2504.07369, 2025)."], "caution": "The crystal's structure or ground state is in some doubt; see the notes after the results.", "structure": {"cell": {"a": 12.444, "b": 7.391, "c": 5.946, "beta": 96.35}, "sites": [["Cu", "2a", 0, 0, 0], ["Fe", "4i", 0.1709, 0, 0.6237], ["Cl", "4i", 0.1573, 0, 0.2404], ["Cl", "4i", 0.342, 0, 0.7225], ["Cl", "8j", 0.0861, 0.2316, 0.7642]], "relaxed_in": "r²SCAN+U+rVV10 (U = 3 eV on Cu and 2.5 eV on Fe)", "starting_structure": "a calculated one from the Alexandria database"}, "values": {"mean_charges_e": {"Cu": 1.04, "Fe": 1.6, "Cl": -0.53}, "mean_basin_volumes_Å3": {"Cu": 10.5, "Fe": 11.1, "Cl": 29.8}}, "ground_state": {"method": "r²SCAN+U+rVV10", "program": "our DFT code", "energy_above_hull_meV_per_atom": 88, "magnetic_order": "antiferromagnetic"}, "notes_on_the_results": {"notes": ["The remaining notes are on the crystal's structure and ground state.", "The crystal's relaxation moved far from the starting structure.", "Started from a learned potential's guess instead, DFT relaxes the crystal into another form, with space group C2/m and 25.39 Å³ per atom, which is 18 meV per atom lower.", "Another structure of this formula, one from Alexandria in space group C2/m too but with its atoms arranged differently, lies 18 meV per atom below the crystal."]}, "run_times": {"this_property": ["Our DFT code, r²SCAN+U+rVV10 single point with Bader charges (22 atoms, 72 k-points, spin-polarised): 30 s on 16 vCPUs (AMD EPYC)."]}}